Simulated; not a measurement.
{"formula": "BaThBr6", "space_group": "Pmma", "property": "electronic permittivity and Born charges", "method": {"name": "HSE06 perturbation theory, with the ions held, on the structure from r²SCAN+rVV10", "program": "dft", "known_error": "In our tests of HSE06 on 19 crystals without moments, the electronic permittivity was typically 2% from the measured one, and at worst 35% too low."}, "notes": ["The indices and the reflectance, at normal incidence, hold well below the gap and above the vibrations, and the polarisability is by Clausius and Mossotti's relation. A single permittivity is a mean over directions, and the single index and the reflectance follow from the mean electronic permittivity. The principal indices are listed lowest first, and the birefringence is their spread.", "Tensors have x along a and y in the plane of a and b, and a Born tensor is that of the atom at its site's listed position, with a row for each direction of the field. An element's sites are numbered in the structure's order.", "The structure's stability wasn't tested in HSE06.", "The values leave out spin–orbit coupling.", "The remaining notes are on the crystal's structure and ground state.", "The gap of a halide in r²SCAN+rVV10 is typically 25 to 35% too narrow, by our tests.", "With spin–orbit coupling a gap in r²SCAN+rVV10 is usually too narrow, so it needn't be nearer the real one than the gap without."], "caution": "Some of these results are doubtful; see the notes after them.", "structure": {"cell": {"a": 9.434, "b": 4.545, "c": 11.584}, "sites": [["Ba", "2e", 0.25, 0, 0.2472], ["Th", "2f", 0.25, 0.5, 0.7682], ["Br", "2e", 0.25, 0, 0.5899], ["Br", "2f", 0.25, 0.5, 0.0405], ["Br", "4i", 0.0717, 0, 0.8622], ["Br", "4j", 0.0366, 0.5, 0.3497]], "relaxed_in": "r²SCAN+rVV10", "starting_structure": "a calculated one from the Materials Project"}, "values": {"electronic_permittivity": 4.01, "refractive_index": 2.0, "principal_refractive_indices": [1.94, 2.009, 2.06], "birefringence": 0.12, "reflectance_below_the_gap": 0.112, "electronic_polarisability_Å3_per_formula_unit": 29.7, "electronic_permittivity_tensor": [[4.04, 0, 0], [0, 4.24, 0], [0, 0, 3.76]], "born_charges_e": [{"site": "Ba", "mean": 2.81, "tensor": [[3.35, 0, 0], [0, 2.7, 0], [0, 0, 2.39]]}, {"site": "Th", "mean": 5.09, "tensor": [[4.77, 0, 0], [0, 6.5, 0], [0, 0, 4.02]]}, {"site": "Br1", "mean": -1.33, "tensor": [[-0.47, 0, 0], [0, -2.03, 0], [0, 0, -1.5]]}, {"site": "Br2", "mean": -1.35, "tensor": [[-0.66, 0, 0], [0, -1.19, 0], [0, 0, -2.2]]}, {"site": "Br3", "mean": -1.29, "tensor": [[-1.38, 0, 0.17], [0, -1.9, 0], [0.22, 0, -0.58]]}, {"site": "Br4", "mean": -1.32, "tensor": [[-2.11, 0, -0.29], [0, -1.09, 0], [-0.28, 0, -0.77]]}]}, "ground_state": {"method": "r²SCAN+rVV10", "program": "dft", "energy_above_hull_meV_per_atom": 45, "magnetic_order": "none"}, "notes_on_the_results": {"notes": ["Those differ slightly, which adds to the error of any difference between the runs, and can by itself fail a check.", "The field's k-mesh was a little too coarse. So HSE06's response is corrected by two thirds of the change that r²SCAN shows from that mesh to a converged one, since HSE06's electronic permittivity changed by about that share in our tests. Uncorrected, the mean electronic permittivity is 3.94.", "Light that passes straight through the layers has indices of 2.009 and 2.060, which differ by 0.051."]}, "run_times": {"this_property": ["HSE06 single point (16 atoms, 6 k-points): 20 s on 16 vCPUs (Intel Xeon).", "HSE06 DFPT permittivity and Born charges with their ground state (16 atoms, 6 k-points): 15 min on 16 vCPUs (Intel Xeon).", "r²SCAN DFPT permittivity and Born charges with their ground state (16 atoms, 6 k-points): 1.8 min on 4 vCPUs (Intel Xeon).", "r²SCAN DFPT permittivity and Born charges with their ground state (16 atoms, 20 k-points, further k-points of its own for the field's response): 22 s on 16 vCPUs (AMD EPYC).", "Together these used 4.3 vCPU-hours."]}}